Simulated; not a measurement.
{"formula": "LaNi3Al9", "space_group": "R32", "property": "surface energy and work function", "of": {"face": "(0 1 -1 2)", "terminations": ["half a plane of LaAl, with Al at 0.58 Å, Al at 0.77 Å and 2 Ni at 0.96 Å beneath it as cut", "half a plane of LaAl, with Al at 0.60 Å, Al at 0.76 Å and Ni2Al at 0.92 Å beneath it as cut"]}, "method": {"name": "r²SCAN on a slab", "program": "dft", "known_error": "In our r²SCAN tests, work functions were 0.2 eV too low on average and up to 0.7 (37 faces of 16 crystals), and five elements' mean surface energies within 21% of measurement; compounds' are untested."}, "notes": ["The slab has no spin, so any moment that Ni would take up at the face is left out.", "The surface stress is rough: in our test on one face of a metal, it went from 0.8 to 1.9 N/m with the mesh and the thickness.", "The cut leaves half of one plane on each side, and a face that ends in a whole plane can have very different values.", "The cut breaks 16.1 Al–Al (2.68 to 2.87 Å), 13.4 Ni–Al (2.31 to 2.64 Å), 10.1 La–Al (3.04 to 3.21 Å) and 5.4 La–Ni (3.34 Å) bonds per nm², for the two new faces together.", "The slab's two sides differ, so its energy and stress are their means, and any pair of numbers is in the order of the terminations.", "The slab is bare and stoichiometric. A learned potential (PET-OMat) chose its cut and starting positions, from which r²SCAN relaxed it, with its middle held. A reconstruction may have been missed, and no other thickness was tried."], "caution": "Some of these results are doubtful; see the notes after them.", "structure": {"cell": {"a": 7.328, "c": 27.677}, "sites": [["La", "6c", 0, 0, 0.1667], ["Ni", "18f", 0, 0.6613, 0.4169], ["Al", "6c", 0, 0, 0.0506], ["Al", "6c", 0, 0, 0.2828], ["Al", "6c", 0, 0, 0.3848], ["Al", "9d", 0.6658, 0, 0], ["Al", "9e", 0.797, 0, 0.5], ["Al", "18f", 0, 0.3257, 0.4287]], "relaxed_in": "r²SCAN", "starting_structure": "a guess, made by putting other elements into another crystal's structure, and relaxing or resizing it with learned potentials", "slab": {"atoms": 104, "thickness_A": 11.5, "surface_cell": {"a": 7.33, "b": 20.3, "gamma": 90.0}}}, "values": {"mean_surface_energy_J_per_m2": 1.62, "work_function_eV": [3.78, 3.82], "mean_tensile_surface_stress_averaged_over_directions_N_per_m": 1.3, "outer_atoms_move_out_from_slab_middle_A": [{"La": 0.03, "Al": -0.62}, {"La": 0.13, "Al": -0.59}]}, "ground_state": {"method": "r²SCAN", "program": "dft", "energy_above_hull_meV_per_atom": 14, "magnetic_order": "none"}, "notes_on_the_results": {"notes": ["Relaxing forms new Al–Al bonds of 2.69 Å in place of severed ones.", "It moves Al atoms by up to 1.2 Å, so the values are of a face that has rearranged, and may no longer end as it was cut.", "Another cut of this face gives 1.64 J/m², as the mean of its two sides.", "Another cut of this face gives 1.67 J/m²."]}, "run_times": {"this_property": ["The learned potential PET-OMat, first guess at the structure, which DFT may not use (26 atoms): 7 s on 4 vCPUs (AMD EPYC).", "The learned potential PET-OMat, screening and relaxations of candidate slabs, 4 runs: from 1.9 min (at most 200 atoms, 2 faces) to 5.1 min (at most 112 atoms, 12 faces) on 16 vCPUs (AMD EPYC), summing to 12 min.", "r²SCAN relaxation in a fixed cell, 6 runs (cell with vacuum): from 70 s (52 atoms, 25 k-points, 5 steps) to 7.7 min (104 atoms, 10 k-points, 6 steps) on 16 vCPUs, summing to 21 min.", "r²SCAN single point, 12 runs: from 18 s (26 atoms, 8×8×8 k-mesh) to 8.4 min (104 atoms, 24 k-points, cell with vacuum) on 16 vCPUs, summing to 51 min.", "Together these used 22 vCPU-hours.", "These runs were for 6 cuts of its faces together."]}}